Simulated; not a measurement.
{"formula": "CdZn2Te3", "space_group": "Cc", "property": "second-order optical susceptibility", "method": {"name": "r²SCAN perturbation theory to third order, for the electrons at low frequency with the ions held, on the structure from r²SCAN+rVV10", "program": "The DFT code, with our own scripts for the figures over directions", "known_error": "In our tests on 17 crystals with gaps over 1.5 eV in r²SCAN, a main entry was typically 15% from the one measured with infrared light and at worst 3 times it, in NaNO₂, and small entries were far rougher."}, "notes": ["The response has local fields but no excitons, and keeps r²SCAN's own gap, which is about 1.6 eV on its k-mesh, though a mesh can miss the band edges.", "d is half of χ⁽²⁾, in Voigt's notation with x along a, y along b and z normal to both. Symmetry, and Kleinman's at low frequency, gives the entries that aren't listed, and all change sign in the inverted crystal.", "A powder's d is Kurtz and Perry's root mean square over orientations, which ignores phase matching. The largest d is a size, without its sign.", "The values leave out spin–orbit coupling.", "The remaining notes are on the crystal's structure and ground state.", "The gap in r²SCAN+rVV10 is typically 20 to 30% too narrow, by our tests.", "With spin–orbit coupling a gap in r²SCAN+rVV10 is usually too narrow, so it needn't be nearer the real one than the gap without."], "structure": {"cell": {"a": 7.614, "b": 13.23, "c": 7.596, "beta": 109.18}, "sites": [["Cd", "4a", 0, 0.086, 0], ["Zn", "4a", 0.0006, 0.4169, 0.0019], ["Zn", "4a", 0.0008, 0.2542, 0.5026], ["Te", "4a", 0.1092, 0.4183, 0.3699], ["Te", "4a", 0.133, 0.2598, 0.8716], ["Te", "4a", 0.1357, 0.0927, 0.3904]], "relaxed_in": "r²SCAN+rVV10", "starting_structure": "a calculated one from the Alexandria database"}, "values": {"powder_d_pm_per_V": 49.6, "largest_d_with_pump_and_harmonic_polarised_alike_pm_per_V": 68.2, "light_polarised_for_that_d": "at θ = 70° from z and φ = 120° from x", "d_pm_per_V": {"d33": 66.6, "d11": -48.8, "d12": 48.2, "d32": -34.1, "d31": -33.7, "d13": 0.66}, "refractive_indices_for_light_polarised": {"at θ = 29° from z and φ = 180° from x": 2.777, "along b": 2.79, "at θ = 61° from z and φ = 0° from x": 2.79}, "miller_ratio_pm_per_V": 0.161}, "ground_state": {"method": "r²SCAN+rVV10", "program": "dft", "energy_above_hull_meV_per_atom": 5, "magnetic_order": "none"}, "notes_on_the_results": {"notes": ["Miller's ratio is the powder's d over the cube of the mean linear susceptibility. The run bounds its own numerical error at 0.10 pm/V in an entry of d."]}, "run_times": {"this_property": ["r²SCAN DFPT Raman tensors and χ⁽²⁾ with their ground state (12 atoms, 3×3×3 k-mesh, 8×8×8 k-mesh for the density and further k-points of its own for the field's response): 22 min on 16 vCPUs (AMD EPYC)."]}}